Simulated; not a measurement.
{"formula": "HfCu2Ga3", "space_group": "Cmmm", "property": "orbital make-up of the electronic states", "method": {"name": "r²SCAN, with Löwdin's projections of the states", "program": "our DFT code", "known_error": "In our tests on 61 crystals, our DFT code and VASP agreed within 0.05 eV on a centre and 1 point on a share nine times in ten, but another choice of orbitals often changes a share by 10 to 60% of itself, and typically moves a centre by 0.1 eV, or by 0.3 for an early metal's d and 0.7 for a metal's p."}, "notes": ["Our DFT code projects the states on free atoms' orbitals, made orthogonal by Löwdin's method, and our own script averages over energy, so counts and shares are approximate.", "A shell's centre is the mean energy of the middle 80% of its filled states, over all its element's atoms, and its marks are the means around their 10% and 90% points. Its count includes its share of the bonds, so a formally empty shell has one too.", "Energies are from the Fermi level, and states are counted down to −12 eV, or −17 for Hf 5d, Ga 4s and Ga 4p. A shell may have gaps between its marks, so its centre is a mean and needn't be a level. Weight in a distant band can pull a mark far out, and the centre too.", "Densities of states are of both spins, and are converged to about 5%, except beside narrow peaks and in dips. Those at the Fermi level are averaged over about 0.1 eV, so beside a steep edge they take in its tail.", "The rest of the states lies in shells that aren't named, such as most elements' outer s, or in no orbital, as between the atoms. Most metals' empty p shells aren't projected on, so their neighbours' counts and shares take in part of that weight.", "These states are calculated without spin–orbit coupling, which would split Hf 5d."], "values": {"filled_shells": {"Hf 5d": {"electrons_per_atom": 3.4, "centre_eV": -2.52, "lower_mark_eV": -6.7, "upper_mark_eV": -0.4}, "Cu 3d": {"electrons_per_atom": 9.7, "centre_eV": -3.35, "lower_mark_eV": -4.4, "upper_mark_eV": -2.3}, "Ga 4s": {"electrons_per_atom": 1.1, "centre_eV": -6.85, "lower_mark_eV": -10.2, "upper_mark_eV": -2.0}, "Ga 4p": {"electrons_per_atom": 2.3, "centre_eV": -3.89, "lower_mark_eV": -8.4, "upper_mark_eV": -0.8}}, "states_at_the_fermi_level_per_eV_per_atom": 0.31, "mean_states_per_eV_per_atom_in_ranges_from_the_fermi_level": {"−1.5 to 0 eV": 0.44, "−0.3 to 0 eV": 0.37, "0 to 0.3 eV": 0.32, "0 to 1.5 eV": 0.27}, "shares_at_the_fermi_level_percent": {"Ga 4p": 37, "Hf 5d": 36, "Cu 3d": 13, "Ga 4s": 6, "the rest": 8}, "states_at_the_fermi_level_per_eV_per_atom_of_its_element": {"Hf 5d": 0.66, "Cu 3d": 0.12, "Ga 4s": 0.038, "Ga 4p": 0.23}}, "structure": {"cell": {"a": 3.883, "b": 11.837, "c": 3.904}, "sites": [["Hf", "2a", 0, 0, 0], ["Cu", "4i", 0, 0.3167, 0], ["Ga", "2c", 0.5, 0, 0.5], ["Ga", "4j", 0, 0.1721, 0.5]], "relaxed_in": "r²SCAN", "starting_structure": "a calculated one from the Alexandria database"}, "ground_state": {"method": "r²SCAN", "program": "our DFT code", "energy_above_hull_meV_per_atom": 85, "magnetic_order": "none"}, "notes_on_the_results": {"notes": ["Within 1.5 eV of the Fermi level the density of states, per eV and atom and averaged over about 0.1 eV, is highest (0.63) at −1.15 eV. Within 1.5 eV of the Fermi level it is lowest (0.20) at +1.25 eV."]}, "run_times": {"this_property": ["Our DFT code, r²SCAN single point with density of states (6 atoms, 900 k-points, 5,508-point k-mesh for the density of states): 21 s on 16 vCPUs (AMD EPYC)."]}}